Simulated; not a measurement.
{"material": "Ru₂P on Ge(111)", "family": "metallic compounds on silicon and germanium", "design": {"semiconductor": "Ge", "face": "(111)", "contact": "Ru2P"}, "name": "Ru₂P on Ge(111)", "semiconductor": "Ge", "semiconductor_face": "(111)", "contact": "Ru2P", "contact_structure": "relaxed from COD 9009203", "contact_space_group": "Pnma", "spin": "none, so any magnetic order is left out", "terminating_element": null, "segregated_element": null, "method": "Periodic cells of alternating semiconductor and contact, each with two interfaces and its own orientation of the contact, which takes the strain. The learned potential PET-MAD chose each cell's endings and arrangement. Our DFT code then relaxed all but the semiconductor's middle in r²SCAN (PAW, 480 eV). A barrier joins r²SCAN's Fermi level to the bulk's HSE06 band edges through the electrostatic potential in that middle, with spin–orbit coupling in the valence edge. It and the interface energy are means of the cell's two interfaces. The interface energy is against the bulk semiconductor and the strained contact, whose strain energy is the learned potential's, at the chemical potentials given, which are in the middle of any range that is left free, and against the pure element for any added atoms. That with no reservoir has each cell at the potentials that favour it least, of those that the two crystals allow. A relaxation has settled once its forces are under 0.12 eV/Å and the next step promises under 0.03 eV, or once they are under 0.35 eV/Å and two steps have gained under 0.03 eV.", "check_against_measurements": {"summary": "This method failed its comparison with measurements on such contacts. Against published barriers of 12 compound contacts on Si and Ge, half of them sputtered nitrides and most with one reading, it was 0.30 eV off (root mean square). The difference between two contacts was 0.36 eV off, which is worse than the 0.26 eV of predicting none, and had the right sign in only 7 of 18 pairs that differ by 0.2 eV or more. Three of the nitrides, including the worst miss, had an amorphous layer at the interface, which the calculation lacks, but it fails without them too. SiGe and interface energies are unchecked. So these values are this method's, and aren't known to be a real contact's.", "properties": {}}, "known_limit": "In the comparison with measurements, six of the seven contacts on Ge whose electron barriers were calculated under 0.35 eV measure 0.49 to 0.60 eV. So a low calculated electron barrier on Ge, or a high one for holes, is probably not a real contact's.", "notes": ["every interface is clean and at 0 K; the search lets the outer 3 to 4 Å of each crystal mix, which for a reactive metal can take up most or all of the contact, as that may be only 11 Å thick", "the search is short and can miss the lowest arrangement, and the barriers have no image lowering or band bending", "the k-mesh is shifted to leave out the zone's centre, so states at a band's very edge aren't sampled; a negative barrier means that the Fermi level lies in the band, and its size is rough", "VASP supplied the band edges' small steps from the k-mesh to the true extrema, and the spin–orbit shift"], "caution": "Some of these results are doubtful; see the notes after them.", "electron_barrier_eV": 0.57, "hole_barrier_eV": 0.09, "hse06_band_gap_eV": 0.65, "interface_energy_J_per_m2": 0.7, "interface_energy_with_no_reservoir_J_per_m2": 0.87, "values_are": "means over the cells", "cells_without_a_result": 0, "barrier_standard_error_eV": 0.11, "barrier_standard_error_is": "from the difference between a cell's two interfaces", "chemical_potentials_against_the_elements_eV": {"Ge": 0.0, "Ru": -0.33, "P": -0.66}, "cells": [{"contact_face": "(010)", "contact_strains_percent": [3.0, -0.5], "area_angstrom2": 83.7, "formula": "Ge86P32Ru64", "electron_barrier_eV": 0.49, "hole_barrier_eV": 0.17, "interface_energy_J_per_m2": 0.72, "k_mesh": [4, 2, 1], "largest_force_eV_per_angstrom": 0.017, "relaxation_settled": true, "thickest_mixed_layer_angstrom": 0.0, "contact_atoms": 96, "contact_atoms_over_3.6_angstrom_from_the_semiconductors": 66, "structure_from_the_learned_potential": {"lattice_angstrom": [[0.0, 6.951, 0.0], [-12.04, 0.0, 0.0], [-2.325, -0.521, 38.926]], "species": ["Ru", "Ru", "Ru", "P", "Ru", "P", "Ru", "Ru", "Ru", "Ru", "P", "P", "P", "Ru", "P", "P", "Ru", "P", "Ru", "Ru", "Ru", "Ru", "Ru", "Ru", "Ge", "Ge", "Ge", "Ge", "Ge", "Ge", "Ge", "Ge", "Ge", "Ge", "Ge", "Ge", "Ge", "Ge", "Ge", "Ge", "Ge", "Ge", "Ge", "Ge", "Ge", "Ge", "Ge", "Ge", "Ge", "Ge", "Ge", "Ge", "Ge", "Ge", "Ge", "Ge", "Ge", "Ge", "Ge", "Ge", "Ge", "Ge", "Ge", "Ge", "Ge", "Ge", "Ge", "Ge", "Ge", "Ge", "Ge", "Ge", "Ge", "Ge", "Ge", "Ge", "Ge", "Ge", "Ge", "Ge", "Ge", "Ge", "Ge", "Ge", "Ge", "Ge", "Ge", "Ge", "Ge", "Ge", "Ge", "Ge", "Ge", "Ge", "Ge", "Ge", "Ge", "Ge", "Ge", "Ge", "Ge", "Ge", "Ge", "Ge", "Ge", "Ge", "Ge", "Ge", "Ge", "Ge", "Ru", "Ru", "Ru", "Ru", "Ru", "Ru", "P", "Ru", "P", "P", "Ru", "P", "P", "P", "Ru", "Ru", "Ru", "Ru", "P", "Ru", "P", "Ru", "Ru", "Ru", "Ru", "Ru", "Ru", "Ru", "Ru", "Ru", "P", "P", "Ru", "Ru", "P", "P", "P", "P", "Ru", "Ru", "Ru", "Ru", "P", "P", "Ru", "Ru", "Ru", "Ru", "Ru", "Ru", "Ru", "Ru", "Ru", "Ru", "P", "P", "Ru", "Ru", "P", "P", "P", "P", "Ru", "Ru", "Ru", "Ru", "P", "P", "Ru", "Ru", "Ru", "Ru"], "cartesian_positions_angstrom": [[-4.974, 3.215, -14.75], [-5.905, 6.119, -14.735], [-2.041, 0.902, -14.723], [-4.398, 1.027, -14.708], [-11.025, 3.225, -14.722], [-7.295, 3.01, -14.707], [-2.573, 4.829, -14.71], [-8.719, 4.852, -14.68], [-8.048, 0.885, -14.65], [-11.84, 6.183, -14.618], [-1.253, 3.0, -14.618], [-10.371, 1.041, -14.583], [-10.397, 4.625, -12.98], [-3.707, 6.62, -12.978], [-4.391, 4.495, -12.893], [-7.346, 6.37, -12.867], [-6.686, 4.209, -12.81], [-1.461, 6.419, -12.841], [-12.122, 1.348, -12.789], [-9.11, 2.732, -12.749], [-6.05, 1.3, -12.662], [-9.642, 6.712, -12.66], [-0.545, 4.28, -12.606], [-3.402, 2.468, -12.43], [-8.511, 4.65, -11.154], [-8.109, 1.105, -11.126], [-11.638, 6.506, -11.147], [-11.042, 2.825, -11.121], [-5.48, 3.073, -11.024], [-4.248, 0.632, -10.935], [-1.882, 3.292, -10.875], [-8.07, 4.674, -7.996], [-8.02, 0.144, -8.777], [-10.169, 3.415, -8.782], [-5.968, 3.47, -8.641], [-12.023, 6.867, -8.695], [-4.055, 0.078, -8.567], [-1.968, 3.463, -8.482], [-1.976, 1.118, -7.79], [-4.008, 4.67, -7.8], [-10.056, 1.144, -7.802], [-6.058, 1.198, -7.736], [0.022, 4.626, -7.742], [-6.02, 1.158, -5.325], [-8.027, 4.634, -5.325], [-2.007, 1.158, -5.325], [-4.013, 4.634, -5.325], [-10.033, 1.158, -5.325], [0.0, 4.634, -5.325], [-4.013, 2.317, -4.506], [-6.02, 5.793, -4.506], [0.0, 2.317, -4.506], [-2.007, 5.793, -4.506], [-8.027, 2.317, -4.506], [-10.033, 5.793, -4.506], [-4.013, 2.317, -2.048], [-6.02, 5.793, -2.048], [0.0, 2.317, -2.048], [-2.007, 5.793, -2.048], [-8.027, 2.317, -2.048], [-10.033, 5.793, -2.048], [-2.007, 3.476, -1.229], [-4.013, 6.951, -1.229], [-10.033, 3.476, -1.229], [0.0, 6.951, -1.229], [-6.02, 3.476, -1.229], [-8.027, 6.951, -1.229], [-2.007, 3.476, 1.229], [-4.013, 6.951, 1.229], [-10.033, 3.476, 1.229], [0.0, 6.951, 1.229], [-6.02, 3.476, 1.229], [-8.027, 6.951, 1.229], [0.0, 4.634, 2.048], [-2.007, 1.158, 2.048], [-8.027, 4.634, 2.048], [-10.033, 1.158, 2.048], [-4.013, 4.634, 2.048], [-6.02, 1.158, 2.048], [0.0, 4.634, 4.506], [-2.007, 1.158, 4.506], [-8.027, 4.634, 4.506], [-10.033, 1.158, 4.506], [-4.013, 4.634, 4.506], [-6.02, 1.158, 4.506], [-10.033, 5.793, 5.325], [0.0, 2.317, 5.325], [-6.02, 5.793, 5.325], [-8.027, 2.317, 5.325], [-2.007, 5.793, 5.325], [-4.013, 2.317, 5.325], [-8.046, 2.326, 7.74], [-1.974, 5.752, 7.737], [-4.019, 2.284, 7.798], [-10.014, 5.808, 7.802], [-6.052, 5.834, 7.788], [-6.057, 3.489, 8.482], [-3.976, 6.875, 8.566], [-8.046, 0.085, 8.689], [-2.062, 3.48, 8.642], [-9.895, 3.535, 8.778], [-12.051, 6.808, 8.77], [-11.999, 2.278, 7.99], [-6.154, 3.686, 10.874], [-3.776, 6.321, 10.933], [-2.552, 3.885, 11.027], [-9.012, 4.137, 11.114], [-8.423, 0.459, 11.139], [0.088, 5.864, 11.119], [-11.549, 2.326, 11.157], [-4.64, 4.488, 12.447], [-7.471, 2.692, 12.613], [-10.42, 0.261, 12.648], [-1.976, 5.665, 12.655], [-10.944, 4.244, 12.747], [-7.939, 5.622, 12.779], [-6.56, 0.554, 12.832], [-1.33, 2.759, 12.814], [-0.675, 0.595, 12.857], [-3.624, 2.468, 12.888], [-4.314, 0.343, 12.971], [-9.659, 2.346, 12.975], [-9.694, 5.934, 14.579], [-6.76, 3.974, 14.62], [-8.229, 0.786, 14.611], [0.028, 6.089, 14.643], [-11.321, 2.128, 14.68], [-5.416, 2.16, 14.706], [-0.718, 3.961, 14.703], [-9.029, 3.757, 14.716], [-3.633, 5.948, 14.708], [-5.99, 6.079, 14.721], [-2.122, 0.845, 14.726], [-3.04, 3.769, 14.743], [-8.052, 5.674, 16.596], [-2.006, 5.673, 16.606], [-4.284, 0.275, 16.591], [-10.325, 0.242, 16.562], [-5.113, 4.252, 16.622], [-11.074, 4.241, 16.604], [-6.608, 0.533, 16.542], [-0.58, 0.538, 16.59], [-7.348, 2.677, 16.622], [-1.311, 2.718, 16.641], [-3.649, 2.46, 16.598], [-9.653, 2.419, 16.617], [-3.728, 5.933, 18.504], [-9.741, 5.909, 18.493], [-5.262, 2.193, 18.518], [-11.286, 2.194, 18.502], [-2.257, 0.763, 18.516], [-8.328, 0.778, 18.497], [-6.719, 4.013, 18.507], [-0.71, 4.015, 18.521], [-6.047, 6.2, 18.498], [0.001, 6.167, 18.507], [-3.039, 3.78, 18.512], [-9.032, 3.758, 18.517], [-8.088, 5.686, 20.404], [-2.02, 5.672, 20.423], [-4.298, 0.252, 20.427], [-10.347, 0.281, 20.415], [-5.077, 4.263, 20.403], [-11.092, 4.256, 20.419], [-6.619, 0.519, 20.42], [-0.607, 0.54, 20.43], [-7.302, 2.674, 20.41], [-1.308, 2.693, 20.405], [-3.623, 2.44, 20.414], [-9.632, 2.434, 20.399], [-3.743, 5.918, 22.384], [-9.77, 5.914, 22.331], [-5.224, 2.206, 22.298], [-11.304, 2.209, 22.317], [-2.298, 0.776, 22.325], [-8.342, 0.777, 22.314], [-6.694, 3.993, 22.322], [-0.687, 4.03, 22.304], [-6.065, 6.177, 22.335], [-0.024, 6.209, 22.363], [-2.991, 3.778, 22.296], [-9.032, 3.735, 22.281]]}, "structure_relaxed_in_r2scan": {"lattice_angstrom": [[0.0, 6.951, 0.0], [-12.04, 0.0, 0.0], [-2.35, -0.542, 38.873]], "species": ["Ru", "Ru", "Ru", "P", "Ru", "P", "Ru", "Ru", "Ru", "Ru", "P", "P", "P", "Ru", "P", "P", "Ru", "P", "Ru", "Ru", "Ru", "Ru", "Ru", "Ru", "Ge", "Ge", "Ge", "Ge", "Ge", "Ge", "Ge", "Ge", "Ge", "Ge", "Ge", "Ge", "Ge", "Ge", "Ge", "Ge", "Ge", "Ge", "Ge", "Ge", "Ge", "Ge", "Ge", "Ge", "Ge", "Ge", "Ge", "Ge", "Ge", "Ge", "Ge", "Ge", "Ge", "Ge", "Ge", "Ge", "Ge", "Ge", "Ge", "Ge", "Ge", "Ge", "Ge", "Ge", "Ge", "Ge", "Ge", "Ge", "Ge", "Ge", "Ge", "Ge", "Ge", "Ge", "Ge", "Ge", "Ge", "Ge", "Ge", "Ge", "Ge", "Ge", "Ge", "Ge", "Ge", "Ge", "Ge", "Ge", "Ge", "Ge", "Ge", "Ge", "Ge", "Ge", "Ge", "Ge", "Ge", "Ge", "Ge", "Ge", "Ge", "Ge", "Ge", "Ge", "Ge", "Ge", "Ru", "Ru", "Ru", "Ru", "Ru", "Ru", "P", "Ru", "P", "P", "Ru", "P", "P", "P", "Ru", "Ru", "Ru", "Ru", "P", "Ru", "P", "Ru", "Ru", "Ru", "Ru", "Ru", "Ru", "Ru", "Ru", "Ru", "P", "P", "Ru", "Ru", "P", "P", "P", "P", "Ru", "Ru", "Ru", "Ru", "P", "P", "Ru", "Ru", "Ru", "Ru", "Ru", "Ru", "Ru", "Ru", "Ru", "Ru", "P", "P", "Ru", "Ru", "P", "P", "P", "P", "Ru", "Ru", "Ru", "Ru", "P", "P", "Ru", "Ru", "Ru", "Ru"], "cartesian_positions_angstrom": [[-4.993, 3.213, -14.729], [-5.824, 6.152, -14.732], [-1.95, 0.886, -14.706], [-4.316, 1.085, -14.68], [-11.004, 3.235, -14.687], [-7.304, 2.981, -14.692], [-2.638, 4.744, -14.626], [-8.759, 4.815, -14.683], [-8.022, 0.855, -14.654], [-11.779, 6.198, -14.614], [-1.23, 2.999, -14.575], [-10.334, 1.056, -14.568], [-10.321, 4.607, -12.922], [-3.661, 6.682, -12.98], [-4.44, 4.6, -12.844], [-7.324, 6.386, -12.876], [-6.701, 4.235, -12.846], [-1.408, 6.452, -12.835], [-12.009, 1.38, -12.787], [-9.081, 2.686, -12.725], [-6.088, 1.346, -12.65], [-9.633, 6.723, -12.636], [-0.479, 4.306, -12.573], [-3.472, 2.576, -12.438], [-8.435, 4.659, -11.104], [-8.107, 1.048, -11.093], [-11.614, 6.482, -11.129], [-11.024, 2.863, -11.068], [-5.508, 3.103, -11.025], [-4.248, 0.636, -10.946], [-1.874, 3.258, -10.902], [-8.098, 4.665, -7.97], [-8.046, 0.137, -8.726], [-10.191, 3.431, -8.719], [-6.0, 3.475, -8.632], [-12.037, 6.888, -8.682], [-4.063, 0.081, -8.567], [-1.985, 3.477, -8.503], [-1.992, 1.131, -7.791], [-4.028, 4.664, -7.807], [-10.076, 1.148, -7.787], [-6.062, 1.191, -7.732], [-0.015, 4.644, -7.732], [-6.02, 1.158, -5.325], [-8.027, 4.634, -5.325], [-2.007, 1.158, -5.325], [-4.013, 4.634, -5.325], [-10.033, 1.158, -5.325], [0.0, 4.634, -5.325], [-4.013, 2.317, -4.506], [-6.02, 5.793, -4.506], [0.0, 2.317, -4.506], [-2.007, 5.793, -4.506], [-8.027, 2.317, -4.506], [-10.033, 5.793, -4.506], [-4.013, 2.317, -2.048], [-6.02, 5.793, -2.048], [0.0, 2.317, -2.048], [-2.007, 5.793, -2.048], [-8.027, 2.317, -2.048], [-10.033, 5.793, -2.048], [-2.007, 3.476, -1.229], [-4.013, 6.951, -1.229], [-10.033, 3.476, -1.229], [0.0, 6.951, -1.229], [-6.02, 3.476, -1.229], [-8.027, 6.951, -1.229], [-2.007, 3.476, 1.229], [-4.013, 6.951, 1.229], [-10.033, 3.476, 1.229], [0.0, 6.951, 1.229], [-6.02, 3.476, 1.229], [-8.027, 6.951, 1.229], [0.0, 4.634, 2.048], [-2.007, 1.158, 2.048], [-8.027, 4.634, 2.048], [-10.033, 1.158, 2.048], [-4.013, 4.634, 2.048], [-6.02, 1.158, 2.048], [0.0, 4.634, 4.506], [-2.007, 1.158, 4.506], [-8.027, 4.634, 4.506], [-10.033, 1.158, 4.506], [-4.013, 4.634, 4.506], [-6.02, 1.158, 4.506], [-10.033, 5.793, 5.325], [0.0, 2.317, 5.325], [-6.02, 5.793, 5.325], [-8.027, 2.317, 5.325], [-2.007, 5.793, 5.325], [-4.013, 2.317, 5.325], [-8.009, 2.313, 7.733], [-1.961, 5.766, 7.733], [-3.994, 2.294, 7.807], [-9.987, 5.808, 7.787], [-6.031, 5.825, 7.792], [-6.036, 3.479, 8.502], [-3.96, 6.877, 8.567], [-8.025, 0.069, 8.682], [-2.022, 3.483, 8.633], [-9.872, 3.526, 8.722], [-12.016, 6.822, 8.725], [-11.964, 2.292, 7.969], [-6.14, 3.701, 10.901], [-3.773, 6.328, 10.947], [-2.511, 3.862, 11.027], [-9.032, 4.104, 11.07], [-8.444, 0.483, 11.13], [0.089, 5.92, 11.095], [-11.621, 2.31, 11.106], [-4.546, 4.39, 12.439], [-7.539, 2.663, 12.575], [-10.426, 0.246, 12.637], [-1.93, 5.621, 12.651], [-10.976, 4.283, 12.728], [-8.049, 5.589, 12.791], [-6.61, 0.516, 12.838], [-1.316, 2.732, 12.848], [-0.695, 0.582, 12.877], [-3.577, 2.367, 12.847], [-4.357, 0.284, 12.981], [-9.736, 2.362, 12.924], [-9.723, 5.914, 14.57], [-6.786, 3.97, 14.577], [-8.278, 0.771, 14.616], [0.005, 6.115, 14.656], [-11.297, 2.156, 14.686], [-5.377, 2.226, 14.628], [-0.713, 3.989, 14.693], [-9.053, 3.735, 14.69], [-3.702, 5.884, 14.683], [-6.067, 6.084, 14.709], [-2.194, 0.817, 14.734], [-3.024, 3.757, 14.731], [-8.131, 5.645, 16.589], [-2.013, 5.628, 16.584], [-4.324, 0.248, 16.556], [-10.362, 0.257, 16.552], [-5.098, 4.242, 16.577], [-11.063, 4.249, 16.575], [-6.659, 0.488, 16.544], [-0.631, 0.523, 16.585], [-7.34, 2.663, 16.575], [-1.31, 2.716, 16.618], [-3.663, 2.431, 16.565], [-9.653, 2.416, 16.602], [-3.726, 5.919, 18.474], [-9.723, 5.904, 18.483], [-5.272, 2.165, 18.494], [-11.302, 2.18, 18.49], [-2.266, 0.761, 18.493], [-8.331, 0.788, 18.483], [-6.707, 3.987, 18.472], [-0.712, 4.001, 18.5], [-6.056, 6.182, 18.484], [0.0, 6.156, 18.488], [-3.056, 3.75, 18.485], [-9.029, 3.727, 18.496], [-8.101, 5.668, 20.383], [-2.037, 5.642, 20.393], [-4.312, 0.248, 20.392], [-10.368, 0.273, 20.388], [-5.093, 4.265, 20.382], [-11.103, 4.25, 20.386], [-6.641, 0.51, 20.402], [-0.644, 0.526, 20.393], [-7.31, 2.68, 20.39], [-1.337, 2.703, 20.38], [-3.658, 2.442, 20.404], [-9.653, 2.428, 20.375], [-3.708, 5.941, 22.332], [-9.736, 5.905, 22.29], [-5.267, 2.187, 22.299], [-11.343, 2.18, 22.301], [-2.237, 0.784, 22.287], [-8.355, 0.801, 22.292], [-6.703, 3.997, 22.311], [-0.713, 4.013, 22.274], [-6.044, 6.181, 22.32], [-0.006, 6.172, 22.323], [-3.027, 3.766, 22.301], [-9.057, 3.712, 22.258]]}}, {"contact_face": "(100)", "contact_strains_percent": [4.0, -0.5], "area_angstrom2": 55.8, "formula": "Ge63P20Ru33", "electron_barrier_eV": 0.65, "hole_barrier_eV": 0.0, "interface_energy_J_per_m2": 0.68, "rough_electron_barriers_at_the_semiconductors_upper_and_lower_faces_from_the_field_in_its_middle_eV": [0.86, 0.44], "k_mesh": [4, 4, 1], "largest_force_eV_per_angstrom": 0.193, "relaxation_settled": true, "thickest_mixed_layer_angstrom": 0.0, "contact_atoms": 53, "contact_atoms_over_3.6_angstrom_from_the_semiconductors": 39, "structure_from_the_learned_potential": {"lattice_angstrom": [[8.027, 0.0, 0.0], [-4.013, 6.951, 0.0], [-4.029, -0.063, 39.307]], "species": ["P", "P", "P", "P", "Ru", "Ru", "Ru", "Ru", "Ru", "Ru", "Ru", "Ru", "P", "P", "P", "P", "Ge", "Ge", "Ge", "Ge", "Ge", "Ge", "Ge", "Ge", "Ge", "Ge", "Ge", "Ge", "Ge", "Ge", "Ge", "Ge", "Ge", "Ge", "Ge", "Ge", "Ge", "Ge", "Ge", "Ge", "Ge", "Ge", "Ge", "Ge", "Ge", "Ge", "Ge", "Ge", "Ge", "Ge", "Ge", "Ge", "Ge", "Ge", "Ge", "Ge", "Ge", "Ge", "Ge", "Ge", "Ge", "Ge", "Ge", "Ge", "Ge", "Ge", "Ge", "Ge", "Ge", "Ge", "Ge", "Ge", "Ge", "Ge", "Ge", "Ge", "Ge", "Ge", "Ge", "Ru", "P", "P", "P", "P", "Ru", "Ru", "Ru", "Ru", "Ru", "Ru", "Ru", "Ru", "P", "P", "P", "P", "Ru", "Ru", "Ru", "Ru", "Ru", "Ru", "Ru", "Ru", "P", "P", "P", "P", "Ru", "Ru", "Ru", "Ru", "Ru", "Ru", "Ru", "Ru"], "cartesian_positions_angstrom": [[6.028, 0.954, -17.139], [2.014, 0.965, -17.152], [0.008, 4.422, -16.929], [4.016, 4.421, -16.928], [0.007, 2.176, -16.478], [4.02, 2.176, -16.477], [2.012, 3.975, -15.613], [-2.001, 3.978, -15.627], [4.02, 6.17, -15.497], [0.009, 6.17, -15.497], [6.027, 1.127, -14.895], [2.014, 1.122, -14.904], [2.014, 5.822, -14.273], [-2.0, 5.819, -14.277], [0.01, 1.968, -14.198], [4.017, 1.968, -14.198], [2.018, 5.81, -11.923], [-1.995, 5.81, -11.926], [0.012, 2.35, -11.887], [4.025, 2.35, -11.887], [0.011, 6.962, -11.084], [-4.002, 6.963, -11.084], [-1.995, 3.507, -11.086], [2.018, 3.506, -11.084], [0.006, 6.949, -8.621], [-4.007, 6.949, -8.621], [6.026, 3.473, -8.624], [2.012, 3.473, -8.623], [6.026, 1.155, -7.789], [2.012, 1.155, -7.789], [0.005, 4.632, -7.788], [4.019, 4.632, -7.788], [2.007, 1.158, -5.325], [0.0, 4.634, -5.325], [6.02, 1.158, -5.325], [4.013, 4.634, -5.325], [4.013, 2.317, -4.506], [2.007, 5.793, -4.506], [0.0, 2.317, -4.506], [-2.007, 5.793, -4.506], [4.013, 2.317, -2.048], [2.007, 5.793, -2.048], [0.0, 2.317, -2.048], [-2.007, 5.793, -2.048], [-2.007, 3.476, -1.229], [-4.013, 6.951, -1.229], [2.007, 3.476, -1.229], [0.0, 6.951, -1.229], [6.02, 3.476, 1.229], [4.013, 6.951, 1.229], [2.007, 3.476, 1.229], [0.0, 6.951, 1.229], [0.0, 4.634, 2.048], [2.007, 1.158, 2.048], [4.013, 4.634, 2.048], [6.02, 1.158, 2.048], [0.0, 4.634, 4.506], [2.007, 1.158, 4.506], [4.013, 4.634, 4.506], [6.02, 1.158, 4.506], [2.007, 5.793, 5.325], [4.013, 2.317, 5.325], [-2.007, 5.793, 5.325], [0.0, 2.317, 5.325], [4.014, 2.307, 7.751], [-0.008, 2.307, 7.751], [2.003, 5.813, 7.798], [-2.011, 5.799, 7.868], [2.002, 3.456, 8.538], [6.016, 3.421, 8.617], [-0.029, 0.041, 8.689], [4.033, 0.041, 8.689], [2.003, 3.317, 10.964], [6.016, 3.238, 11.076], [4.206, 0.103, 11.185], [7.823, 0.103, 11.186], [0.01, 4.599, 11.634], [3.997, 4.599, 11.634], [2.002, 0.974, 12.12], [6.012, 1.137, 12.759], [-2.013, 5.6, 13.652], [2.0, 5.904, 13.765], [-0.208, 2.366, 13.709], [4.206, 2.367, 13.709], [3.979, 4.649, 14.203], [0.02, 4.646, 14.204], [1.999, 2.295, 14.419], [4.194, 0.444, 14.969], [-0.197, 0.444, 14.972], [6.011, 2.681, 15.092], [-2.011, 5.682, 15.873], [2.0, 5.525, 16.011], [6.012, 0.822, 16.437], [1.997, 0.968, 16.288], [4.028, 4.359, 16.52], [-0.029, 4.36, 16.522], [3.944, 2.182, 17.068], [0.052, 2.183, 17.07], [-0.007, 6.178, 17.898], [4.008, 6.178, 17.896], [-2.018, 4.028, 18.042], [1.996, 3.958, 18.2], [6.012, 1.079, 18.65], [1.999, 1.025, 18.616], [2.001, 5.892, 19.398], [-2.013, 5.859, 19.402], [3.983, 2.438, 19.308], [0.019, 2.438, 19.31], [4.012, 4.556, 20.102], [-0.016, 4.556, 20.104], [4.007, 0.573, 20.603], [-0.01, 0.573, 20.603], [6.014, 2.709, 20.805], [2.002, 2.696, 20.813], [1.997, 5.688, 21.646], [-2.017, 5.682, 21.656]]}, "structure_relaxed_in_r2scan": {"lattice_angstrom": [[8.027, 0.0, 0.0], [-4.013, 6.951, 0.0], [-4.034, -0.185, 39.293]], "species": ["P", "P", "P", "P", "Ru", "Ru", "Ru", "Ru", "Ru", "Ru", "Ru", "Ru", "P", "P", "P", "P", "Ge", "Ge", "Ge", "Ge", "Ge", "Ge", "Ge", "Ge", "Ge", "Ge", "Ge", "Ge", "Ge", "Ge", "Ge", "Ge", "Ge", "Ge", "Ge", "Ge", "Ge", "Ge", "Ge", "Ge", "Ge", "Ge", "Ge", "Ge", "Ge", "Ge", "Ge", "Ge", "Ge", "Ge", "Ge", "Ge", "Ge", "Ge", "Ge", "Ge", "Ge", "Ge", "Ge", "Ge", "Ge", "Ge", "Ge", "Ge", "Ge", "Ge", "Ge", "Ge", "Ge", "Ge", "Ge", "Ge", "Ge", "Ge", "Ge", "Ge", "Ge", "Ge", "Ge", "Ru", "P", "P", "P", "P", "Ru", "Ru", "Ru", "Ru", "Ru", "Ru", "Ru", "Ru", "P", "P", "P", "P", "Ru", "Ru", "Ru", "Ru", "Ru", "Ru", "Ru", "Ru", "P", "P", "P", "P", "Ru", "Ru", "Ru", "Ru", "Ru", "Ru", "Ru", "Ru"], "cartesian_positions_angstrom": [[6.034, 1.09, -17.148], [2.024, 1.116, -17.171], [0.016, 4.514, -16.873], [4.028, 4.508, -16.868], [0.023, 2.274, -16.481], [4.037, 2.273, -16.473], [2.009, 4.06, -15.622], [-1.992, 4.072, -15.647], [4.032, 6.211, -15.398], [0.023, 6.208, -15.392], [6.047, 1.158, -14.914], [2.029, 1.149, -14.931], [2.028, 5.833, -14.211], [-1.986, 5.83, -14.216], [0.029, 1.886, -14.196], [4.031, 1.874, -14.192], [2.026, 5.751, -11.869], [-1.988, 5.749, -11.873], [0.008, 2.287, -11.877], [4.02, 2.285, -11.876], [0.015, 6.912, -11.064], [-3.997, 6.913, -11.066], [-2.002, 3.443, -11.074], [2.012, 3.444, -11.072], [0.008, 6.929, -8.604], [-4.004, 6.929, -8.605], [6.031, 3.446, -8.609], [2.018, 3.447, -8.608], [6.026, 1.136, -7.784], [2.012, 1.137, -7.783], [0.008, 4.612, -7.788], [4.022, 4.612, -7.789], [2.007, 1.158, -5.325], [0.0, 4.634, -5.325], [6.02, 1.158, -5.325], [4.013, 4.634, -5.325], [4.013, 2.317, -4.506], [2.007, 5.793, -4.506], [0.0, 2.317, -4.506], [-2.007, 5.793, -4.506], [4.013, 2.317, -2.048], [2.007, 5.793, -2.048], [0.0, 2.317, -2.048], [-2.007, 5.793, -2.048], [-2.007, 3.476, -1.229], [-4.013, 6.951, -1.229], [2.007, 3.476, -1.229], [0.0, 6.951, -1.229], [6.02, 3.476, 1.229], [4.013, 6.951, 1.229], [2.007, 3.476, 1.229], [0.0, 6.951, 1.229], [0.0, 4.634, 2.048], [2.007, 1.158, 2.048], [4.013, 4.634, 2.048], [6.02, 1.158, 2.048], [0.0, 4.634, 4.506], [2.007, 1.158, 4.506], [4.013, 4.634, 4.506], [6.02, 1.158, 4.506], [2.007, 5.793, 5.325], [4.013, 2.317, 5.325], [-2.007, 5.793, 5.325], [0.0, 2.317, 5.325], [4.021, 2.322, 7.746], [-0.014, 2.323, 7.747], [1.989, 5.824, 7.797], [-2.022, 5.816, 7.871], [2.003, 3.457, 8.538], [6.017, 3.447, 8.61], [-0.044, 0.052, 8.68], [4.021, 0.052, 8.678], [1.997, 3.373, 10.962], [6.016, 3.257, 11.064], [4.225, 0.13, 11.161], [7.776, 0.131, 11.161], [-0.006, 4.62, 11.665], [4.018, 4.61, 11.675], [2.006, 0.854, 12.196], [6.007, 1.206, 12.718], [-2.014, 5.669, 13.669], [1.998, 5.945, 13.783], [-0.214, 2.402, 13.69], [4.188, 2.39, 13.69], [3.972, 4.692, 14.213], [0.019, 4.683, 14.216], [1.984, 2.258, 14.381], [4.211, 0.463, 14.958], [-0.251, 0.442, 14.919], [6.001, 2.709, 15.063], [-2.012, 5.667, 15.923], [2.001, 5.535, 16.055], [6.012, 0.846, 16.412], [2.022, 0.962, 16.258], [4.034, 4.388, 16.553], [-0.035, 4.378, 16.547], [3.945, 2.199, 17.051], [0.072, 2.177, 17.018], [0.014, 6.144, 18.005], [3.988, 6.16, 18.006], [-2.035, 4.025, 18.2], [1.98, 3.997, 18.249], [6.011, 1.106, 18.623], [1.996, 1.045, 18.58], [1.996, 5.932, 19.432], [-2.014, 5.906, 19.447], [3.989, 2.47, 19.291], [0.016, 2.466, 19.264], [4.002, 4.558, 20.147], [-0.016, 4.545, 20.152], [3.989, 0.582, 20.536], [-0.004, 0.602, 20.541], [6.011, 2.724, 20.77], [1.996, 2.678, 20.774], [2.008, 5.719, 21.677], [-1.997, 5.696, 21.693]]}}], "notes_on_the_results": {"notes": ["at hole barriers under 0.02 eV the Fermi level is inside r²SCAN's own valence band, whose holes may hold the barrier up", "the search could add or remove atoms at the chemical potentials given, as if from a reservoir, and the interface energy includes what that gained; had the two crystals been their only source, with pure elements left over, the same cells would give 0.87 J/m², or less if those elements reacted in turn"]}, "run_times": ["structure search with the learned potential PET-MAD, 2 runs (116 to 182 atoms): 716 to 889 s each on 16 vCPUs (AMD EPYC).", "r²SCAN relaxation in our DFT code, 2 runs (116 to 182 atoms): 240 to 463 s each on 16 vCPUs (AMD EPYC).", "r²SCAN single point in our DFT code (182 atoms): 238 s on 60 vCPUs (AMD EPYC).", "r²SCAN single point in our DFT code (116 atoms): 294 s on 16 vCPUs (Intel Xeon)."]}